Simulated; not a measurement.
{"formula": "YPd2Zn", "space_group": "P6_3/mmc", "property": "electric field gradients and quadrupole couplings", "method": {"name": "r²SCAN", "program": "our DFT code", "known_error": "In our tests on 74 crystals, 83 quadrupole couplings of various elements lay typically 10% from the measured ones, and within 25% four times in five, though small ones can be far off."}, "notes": ["The gradients are for atoms at rest. Vzz is the tensor's principal value of largest size. A coupling is the size of eQVzz/h, for the isotope's tabulated quadrupole moment Q (Stone, IAEA, INDC(NDS)-0833, 2021).", "The gradient at Pd is what is left of large parts that cancel. In our repeats of gradients over 0.3 × 10²¹ V/m² that passed our other checks, our DFT code's and VASP's sizes differed by over a quarter at 3 of 36 sites of Pd and 12 of 55 of Pt."], "caution": "Some of these results are doubtful; see the notes after them.", "structure": {"cell": {"a": 4.364, "c": 8.972}, "sites": [["Y", "2c", "1/3", "2/3", 0.25], ["Pd", "4f", "1/3", "2/3", 0.581], ["Zn", "2a", 0, 0, 0]], "relaxed_in": "r²SCAN", "starting_structure": "a guess, made by putting other elements into another crystal's structure, and relaxing or resizing it with learned potentials"}, "values": {"sites": {"Y": {"Vzz_1e21_V_per_m2": -4.73, "asymmetry": 0.0}, "Pd": {"Vzz_1e21_V_per_m2": -1.12, "asymmetry": 0.0, "isotope": "105Pd", "quadrupole_coupling_size_MHz": 17.8, "highest_NQR_line_MHz": 5.35}, "Zn": {"Vzz_1e21_V_per_m2": 6.41, "asymmetry": 0.0, "Vzz_axis": "along c", "isotope": "67Zn", "quadrupole_coupling_size_MHz": 18.9, "highest_NQR_line_MHz": 5.68}}}, "ground_state": {"method": "r²SCAN", "program": "our DFT code", "energy_above_hull_meV_per_atom": 0, "magnetic_order": "none"}, "notes_on_the_results": {"notes": ["At Y and Pd, a coarser mesh of k-points may change the gradient by up to a quarter, or by 0.04 × 10²¹ V/m² where it is small."]}, "run_times": {"this_property": ["Our DFT code, r²SCAN single point with electric field gradients (8 atoms, 3,249 k-points): 13 s on 16 vCPUs (AMD EPYC).", "Our DFT code, r²SCAN single point with electric field gradients (8 atoms, 1,575 k-points): 22 s on 4 vCPUs (AMD EPYC).", "Together these used 4.9 vCPU-minutes."]}}